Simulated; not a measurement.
{"step": "CH2CHCH2* + O* → CH2CHCH* + OH*", "face": "Rh(111)", "about": "Part of a network of reactions for the thermal atomic layer deposition of Rh on itself. The slab was cut from the crystal at rev-vdW-DF2's lattice (a = 3.811 Å), and is 6.6 Å thick, with its lowest 50% of atoms held. In rev-vdW-DF2's tests of this slab with Cl, CO and an adatom, a finer k-mesh than the energies' moved an energy of adsorption by up to 0.01 eV (0.6%), a wider cell (where the site was the same) by 0.04 eV (2.1%), and more held layers by 0.06 eV (3.0%), where the percentages are of those energies' mean size. The clean slab has no moment in rev-vdW-DF2, but r²SCAN+rVV10 has a magnetic state that is 3 meV an atom lower, which isn't used.", "method": "Plane-wave PAW DFT in our DFT code. rev-vdW-DF2 made the structures and vibrations, from starts that learned potentials proposed, and r²SCAN+rVV10, optB88-vdW and RPBE are single points on those structures. optB88-vdW is close kin to rev-vdW-DF2, so their agreement shows little, and RPBE has no dispersion, so it binds large fragments too weakly. A star marks what is adsorbed. Each fragment is alone in its cell on a clean face, where a film that grows is crowded and rough. Energies are electronic, with no zero-point energy unless they say so. The slab is Rh64, with its lowest 32 atoms held, in a cell of 1.01 nm² by 22.5 Å, with a dipole correction. Its k-mesh is 2×2 shifted for structures and 3×3 shifted for energies, which are extrapolated from a Gaussian smearing of 0.2 eV. Each energy had a search for lower electronic states. rev-vdW-DF2's also tested for a magnet, and the other methods have spin only where it found one. Wavenumbers are with the slab held still, so by the reduced mass the stretch of a bond to one of its atoms is too low, by up to about half where that atom is much the lighter. Reactants and products are each at their lowest found, and apart, from runs that aren't among those timed here. Atoms count as bonded within 1.22 times the sum of their covalent radii plus 0.1 Å, and hollows of different stacking aren't told apart.", "search": "The learned potential PET-MAD began 18 scans and 40 guesses with the bonds half made, and refined the lowest, which it also tried at 24 other places. Another learned potential climbed from 32 copies of the lowest tops. DFT tried 3 of the lowest paths, and a lower one may exist. Moves between sites and conformers are taken to be faster than the step. One calculator jumped between all these structures, which is the likely cause of any warning on its trajectory's energy.", "known_errors": ["Against 15 barriers of small molecules on Ru, Rh, Ir and NiAl, derived from measurements (three are those of functionals that match molecular beams, one of them RPBE), the mean absolute error was 0.41 eV (46% of the mean size) in rev-vdW-DF2, 0.50 (55%) in r²SCAN+rVV10, 0.35 (39%) in optB88-vdW and 0.16 (18%) in RPBE. On average rev-vdW-DF2 put the 7 from the gas 0.56 eV (77%) too low, the 5 splittings on the surface 0.29 eV (31%) too low and the 3 recombinations 0.28 eV (22%) too high. In rev-vdW-DF2, 29 differences between them of over 0.2 eV (0.87 on average) were 58% off, and 86% had the right sign. So rev-vdW-DF2 missed our pass mark (0.2 eV and 25%, with differences under 50% off and 85% right in sign). RPBE met it. Trends between faces are barely tested. No measured case had a halogen, a precursor or a large ligand, or was on Mo or a silicide.", "A random 162 steps were searched again on PET-MAD alone, about three times as hard and from another seed. In rev-vdW-DF2 its top was over 0.1 eV lower (about 14% of a typical barrier) in 24, and that much higher in 11. Only 10 of the lower ones were converged saddles that lead to the products, and those were at most 0.5 eV lower.", "As a test of the program alone, VASP made r²SCAN+rVV10 single points on the same structures for 1099 steps of smaller fragments without spin. Its barriers differed from our DFT code's by a mean 0.004 eV (0.6% of their mean size), and by at most 0.03."], "outcome": "The top is a saddle that was converged on DFT's forces, with a negative curvature along its mode. DFT relaxations from its two sides gave the structures before and after it. Those could stop at 0.05 eV/Å, so either may be a shelf and no true minimum.", "top_above_the_reactants_eV": {"rev-vdW-DF2": 1.48, "r²SCAN+rVV10": 1.54, "optB88-vdW": 1.61, "RPBE": 1.65, "range": "0.17 eV, 11% of their mean size (0.13 eV without RPBE)"}, "reaction_energy_eV": {"rev-vdW-DF2": 0.35, "r²SCAN+rVV10": 0.28, "optB88-vdW": 0.43, "RPBE": 0.49, "range": "0.21 eV, 54% of their mean size (0.15 eV without RPBE)", "signs": "agree"}, "rates": {"about": "By transition-state theory, at kT/h over the highest in free energy of the top and the two sides, with no tunnelling, diffusion or count of equivalent paths. Where two fragments meet, a constant is per site, and is to be multiplied by both coverages. The adsorbate's atoms vibrate harmonically on a rigid slab, with imaginary modes and those under 50 cm⁻¹ raised to that, which understates the entropy of what is loosely bound.", "°C": [200, 300, 400], "forward": {"rev-vdW-DF2_zero_point_change_to_the_top_eV": -0.2, "rev-vdW-DF2_prefactor_over_the_top_at_300_°C_per_s": "3.3e+12", "log10_rate_constant_per_s": {"rev-vdW-DF2": [-1.2, 1.3, 3.0], "r²SCAN+rVV10": [-1.8, 0.7, 2.6], "optB88-vdW": [-2.6, 0.1, 2.0], "RPBE": [-3.0, -0.2, 1.7], "range": [1.8, 1.5, 1.3], "range_without_RPBE": [1.4, 1.2, 1.0]}}, "backward": {"rev-vdW-DF2_zero_point_change_to_the_top_eV": -0.14, "rev-vdW-DF2_prefactor_over_the_top_at_300_°C_per_s": "4.9e+12", "log10_rate_constant_per_s": {"rev-vdW-DF2": [2.1, 4.0, 5.3], "r²SCAN+rVV10": [0.8, 2.9, 4.4], "optB88-vdW": [1.6, 3.6, 4.9], "RPBE": [1.8, 3.7, 5.1], "range": [1.3, 1.1, 0.9], "range_without_RPBE": [1.3, 1.1, 0.9]}}}, "in_rev-vdW-DF2": {"apart": {"CH2CHCH2*": "C to 1 Rh (×3)", "O*": "O to 3 Rh", "CH2CHCH*": "C to 2 Rh; C to 1 Rh (×2)", "OH*": "O to 3 Rh"}, "along_the_path": {"before": {"eV_against_the_top_on_the_structures_mesh": -1.47, "parting_C6–H8_Å": 1.1, "forming_H8–O9_Å": 3.29, "bonded": "C to 1 Rh (×3); O to 3 Rh"}, "top": {"eV_against_the_top_on_the_structures_mesh": 0.0, "parting_C6–H8_Å": 1.45, "forming_H8–O9_Å": 1.3, "bonded": "C to 1 Rh (×2); C to 3 Rh; H to 1 Rh; O to 3 Rh"}, "after": {"eV_against_the_top_on_the_structures_mesh": -1.04, "parting_C6–H8_Å": 2.69, "forming_H8–O9_Å": 0.98, "bonded": "C to 1 Rh (×2); C to 3 Rh; O to 2 Rh"}}, "at_the_top": {"bonds_to_the_slab_Å": {"C1–Rh(s)": [2.11], "C4–Rh(s)": [2.2], "C6–Rh(s)": [2.14, 2.25, 2.5], "H8–Rh(s)": [1.91], "O9–Rh(s)": [2.03, 2.11, 2.24]}, "own_bonds_Å": {"C1–H2": 1.1, "C1–H3": 1.1, "C1–C4": 1.47, "C4–H5": 1.1, "C4–C6": 1.44, "C6–H7": 1.12}, "bader_charge_e": -0.84, "bader_charges_e": {"C1": -0.1, "H2": 0.04, "H3": 0.03, "C4": -0.06, "H5": 0.06, "C6": -0.38, "H7": 0.05, "H8": 0.37, "O9": -0.85}, "work_function_eV": {"clean": 5.43, "with_it": 4.94}, "d_band_centre_of_the_bonded_atoms_when_clean_eV": -1.77, "largest_move_of_a_slab_atom_Å": 0.12, "wavenumbers_cm-1": "1641i 121 140 184 270 312 374 395 447 454 505 637 675 809 914 958 989 1096 1123 1176 1312 1356 1392 2793 2938 2998 3032", "structure_Å": "C1 0.00 0.00 2.14; H2 -1.04 0.13 2.48; H3 0.68 0.71 2.63; C4 0.48 -1.39 2.15; H5 1.34 -1.63 2.79; C6 -0.36 -2.45 1.69; H7 -0.20 -3.47 2.12; H8 -1.80 -2.48 1.82; O9 -3.01 -2.82 1.46; Rh(s) -0.20 0.46 0.09; Rh(s) 1.14 -1.89 0.12; Rh(s) -0.19 -4.30 0.01; Rh(s) -1.57 -1.88 0.02; Rh(s) -2.94 -4.29 0.07; Rh(s) -4.30 -1.90 0.07"}}, "run_times": ["a search for a fragment's poses with the learned potential PET-MAD (72 atoms): 402 s on 16 vCPUs (AMD EPYC).", "a search for a step's saddles with the learned potential PET-MAD (73 atoms): 1,429 s on 16 vCPUs (AMD EPYC).", "rev-vdW-DF2 search for a saddle and its ends in our DFT code, with the learned potential PET-MAD choosing the steps (73 atoms): 1,285 s on 16 vCPUs (AMD EPYC).", "rev-vdW-DF2 relaxation of a slab in our DFT code (64 atoms): 27 s on 16 vCPUs (AMD EPYC).", "rev-vdW-DF2 single point on a slab in our DFT code, with a search for lower electronic states, 3 runs (64 to 73 atoms): 21 to 336 s each on 16 vCPUs (AMD EPYC).", "r²SCAN+rVV10 single point on a slab in our DFT code, with a search for lower electronic states, 2 runs (64 to 73 atoms): 103 to 190 s each on 16 vCPUs (AMD EPYC).", "optB88-vdW single point on a slab in our DFT code, with a search for lower electronic states, 2 runs (64 to 73 atoms): 43 to 57 s each on 16 vCPUs (AMD EPYC).", "RPBE single point on a slab in our DFT code, with a search for lower electronic states, 2 runs (64 to 73 atoms): 26 to 53 s each on 16 vCPUs (AMD EPYC).", "searches for saddles and their ends with a learned potential, and not DFT (73 atoms): 18 s on one shared H100.", "rev-vdW-DF2 force constants of an adsorbate by finite differences in our DFT code, 2 runs (73 atoms): 394 to 550 s each on 16 vCPUs (AMD EPYC)."]}